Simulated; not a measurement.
{"material": "amorphous Si₄O₅N₂", "defect": "Mo in place of Si", "method": "These results are calculated by density functional theory, in the hybrid HSE06 unless a key names another functional. The film is modelled by 6 periodic cells, with no surface, which were chosen from 32 for a low energy, a wide gap and few dangling bonds. First learned NEP potentials quenched them from the melt at about 4 K/ps and a chosen density, with springs against gas molecules, and the learned PET-MAD-S 1.6 annealed those. r²SCAN then aged each by keeping whichever of over 100 local disturbances lowered it, and r²SCAN+rVV10 relaxed it to zero stress. Plain r²SCAN then relaxed its atoms once more. Each site is a random Si atom of a cell. The film only relaxes about the defect, and isn't melted or annealed with it, so an impurity that was there during growth may be bonded otherwise. Our plane-wave PAW DFT code relaxed each charge at fixed volume and spin, first in r²SCAN (500 eV) from distorted starts and from the neighbouring charges' structures, and then in HSE06 (450 eV) from the best of those, at the k-point (¼, ¼, ¼), with Γ too for the band edges. Spin–orbit coupling and zero-point motion are left out. Charged cells have Kumagai and Oba's correction, and vertical levels that of Gake et al., both in our own code, with the film's dielectric constants from perturbation theory in r²SCAN, at Γ in one to three of its cells.", "known_error": "In our tests, mostly on vacancies, H and main-group guests in oxides and nitrides, a site's thermodynamic level in HSE06 moved by 0.05 eV in VASP at the same structures (root mean square), by 0.2 in a cell four times as large, and by 0.2 with 60% more starts, which moved a mean of six sites by 0.1. Most hardly moved, and a few by 1 eV or more. Those starts moved HSE06's vertical levels by 0.4 eV, and formation energies in both HSE06 and r²SCAN by 0.2, apart from two sites in Si₃N₄. Where we compared them, HSE06's gaps of such cells lay from about 1.5 eV under measured ones (SiO₂ and AlN) to about 1 over (Nb₂O₅), so whether a level near an edge is in a real film's gap isn't settled.", "check_against_measurements": "We found no measured level of an identified defect in an amorphous nitride. In HSE06, eleven vertical levels in amorphous oxides were 0.9 eV from measured absorption, photoemission and detrapping energies (root mean square), which misses our bar of 0.6, though an absorption also has the attraction that these leave out. The error in a change was 1.2 eV, against 2.1 for predicting none. HSE06's thermodynamic levels in two silicate glasses failed against redox potentials in melts: under 80% of pairs were in order, and changes were worse than predicting none. A melt compensates each charge and these cells don't, and the errors follow the defect's charge, by about 1 eV for each unit.", "warnings": ["Some of these results are doubtful; see the notes after them."], "definitions": "A level is the Fermi level at which two relaxed charges are equal in energy, whatever barrier lies between them. A vertical level keeps the atoms of its first charge, and has no attraction between electron and hole. Each method's edges are its own highest filled and lowest empty levels of the same cell with nothing added. They can be tail states, and they and the film's own traps can lie on the miscoordinated atoms that a fast quench leaves. U is the level at which a charge gains an electron less that at which it loses one. It is given only at sites where every carrier is on or beside the defect, and the spin on the Mo changes in both steps with no bond between anions made or broken, so its mean needn't be the difference of the mean levels. A carrier counts as spread if under about half of it lies in a sphere of 15 atoms' volume. So small a cell can't hold a shallow, hydrogen-like state. A state with no unpaired electron is spin-restricted. Each method has its own state of each charge, which is the lowest that it found, except that one with a spread carrier has to be 0.7 eV lower to count, and one with a carrier trapped elsewhere 0.5 eV. Charges that weren't tried can be lower, as the film itself can trap further carriers. A bond is any contact within 0.45 Å of the covalent radii's sum that no third atom bridges at over 80°. Formation energies have the Fermi level at the method's own valence edge, and exchange atoms with bcc Mo and Si. They leave out what the glass itself gained, where undoing the defect shows a gain. If the Mo held all the change, its formal valence would be the charge plus 4. An atom's spin or share is that in its Voronoi cell.", "charges_tried": ["+2", "+1", "0", "−1"], "site": "5 of 6", "place_angstrom": [3.83, 2.69, 8.61], "bonds_of_the_Si_that_was_there_in_r2scan": "O at 1.61, O at 1.61, O at 1.64, N at 1.73 Å", "the_host_cells_atoms_by_number_of_bonds_in_r2scan": {"N": {"2": 1, "3": 19}, "O": {"2": 49, "3": 1}, "Si": {"4": 40}}, "structure_before_relaxing_made_from_the_r2scan_host": {"lattice_angstrom": [[11.436, -0.091, 0.064], [-0.092, 11.406, 0.148], [0.065, 0.148, 11.152]], "positions_angstrom": {"N1": [10.45, 8.49, 7.92], "N2": [9.74, 11.21, 1.17], "N3": [2.96, 6.52, 1.05], "N4": [5.6, 7.33, 1.32], "N5": [2.16, 5.39, 9.82], "N6": [3.51, 3.82, 0.92], "N7": [4.33, 5.38, 3.16], "N8": [11.22, 1.05, 9.98], "N9": [2.45, 9.31, 1.1], "N10": [0.33, 5.61, 5.06], "N11": [7.03, 7.51, 9.93], "N12": [4.31, 1.19, 1.29], "N13": [8.2, 6.93, 7.5], "N14": [7.2, 0.73, 1.1], "N15": [5.28, 9.98, 1.99], "N16": [6.26, 11.31, 6.02], "N17": [2.19, 2.65, 9.19], "N18": [9.1, 6.66, 4.91], "N19": [1.09, 6.95, 7.54], "N20": [9.8, 6.37, 9.81], "O21": [4.19, 5.6, 5.84], "O22": [6.23, 3.07, 0.58], "O23": [2.22, 8.06, 9.94], "O24": [4.86, 5.73, 10.52], "O25": [0.94, 4.33, 7.57], "O26": [7.29, 8.11, 3.23], "O27": [6.69, 2.39, 7.07], "O28": [11.41, 8.08, 5.4], "O29": [8.11, 5.45, 2.86], "O30": [5.93, 6.0, 7.82], "O31": [3.61, 6.83, 8.09], "O32": [10.62, 11.05, 7.28], "O33": [7.74, 1.95, 4.75], "O34": [1.38, 9.65, 6.94], "O35": [5.77, 0.77, 3.4], "O36": [5.89, 3.79, 4.95], "O37": [8.21, 4.31, 6.11], "O38": [3.22, 10.98, 3.24], "O39": [0.96, 0.05, 1.4], "O40": [11.27, 3.72, 9.96], "O41": [10.38, 4.05, 3.48], "O42": [2.35, 0.18, 10.29], "O43": [8.47, 3.08, 1.95], "O44": [10.83, 7.11, 2.96], "O45": [11.01, 2.24, 1.1], "O46": [3.73, 8.16, 3.11], "O47": [1.71, 4.38, 3.02], "O48": [0.44, 7.33, 0.61], "O49": [10.23, 5.76, 7.17], "O50": [0.22, 10.03, 10.8], "O51": [4.71, 2.51, 9.94], "O52": [1.6, 0.58, 7.84], "O53": [6.08, 8.7, 7.55], "O54": [3.87, 2.71, 3.37], "O55": [4.31, 1.54, 7.54], "O56": [10.2, 5.16, 1.26], "O57": [7.99, 11.05, 3.52], "O58": [0.58, 2.87, 4.9], "O59": [8.27, 10.01, 7.29], "O60": [7.67, 9.54, 1.24], "O61": [1.11, 0.33, 5.26], "O62": [4.05, 4.14, 7.96], "O63": [9.16, 7.47, 0.86], "O64": [9.38, 10.39, 9.61], "O65": [6.46, 6.28, 4.73], "O66": [7.49, 5.68, 11.44], "O67": [6.15, 11.28, 8.44], "O68": [10.83, 0.9, 3.4], "O69": [8.9, 2.52, 10.7], "O70": [1.83, 1.58, 3.05], "Si71": [0.71, 1.43, 4.19], "Si72": [5.82, 1.01, 7.18], "Si73": [3.29, 4.06, 2.65], "Si74": [7.16, 3.13, 5.7], "Si75": [1.98, 7.77, 0.42], "Si76": [6.14, 6.56, 11.08], "Si77": [6.46, 8.71, 1.93], "Si78": [10.53, 6.76, 1.38], "Si79": [0.43, 4.24, 4.03], "Si80": [8.2, 10.95, 1.85], "Si81": [5.21, 5.24, 4.64], "Si82": [10.77, 6.86, 4.54], "Si83": [9.67, 10.0, 8.05], "Si84": [0.43, 5.59, 6.76], "Si85": [7.76, 6.69, 3.84], "Si86": [10.4, 10.98, 10.72], "Si87": [9.7, 7.01, 8.34], "Si88": [2.21, 6.85, 8.86], "Si89": [10.54, 2.49, 10.7], "Si90": [0.77, 11.15, 6.87], "Si91": [4.67, 2.62, 0.38], "Si92": [5.69, 0.29, 1.81], "Si93": [3.62, 9.64, 2.38], "Si94": [8.71, 5.83, 6.33], "Si95": [0.4, 8.38, 6.9], "Si96": [3.38, 1.22, 2.77], "Si97": [1.27, 4.06, 9.17], "Si98": [7.68, 2.35, 0.74], "Si99": [6.68, 10.19, 7.3], "Si100": [4.44, 5.62, 7.44], "Si101": [7.05, 0.5, 4.37], "Si102": [8.53, 6.79, 10.74], "Si103": [6.75, 7.35, 8.24], "Si104": [4.18, 6.84, 2.22], "Si105": [1.48, 10.52, 0.4], "Si106": [1.43, 1.13, 9.33], "Si107": [9.27, 4.42, 2.36], "Si108": [3.35, 5.38, 11.11], "Si109": [11.04, 0.76, 1.8], "Mo110": [3.83, 2.69, 8.61]}}, "gap_in_hse06_ev": 5.08, "gap_in_r2scan_ev": 4.14, "levels": [{"charges": "+2/+1", "above_valence_edge_in_hse06_ev": -0.55, "below_conduction_edge_in_hse06_ev": 5.64, "above_valence_edge_in_r2scan_ev": -0.93, "notes_on_hse06": ["Here it lies below the valence edge, so charge +2 is at best metastable."]}, {"charges": "+1/0", "above_valence_edge_in_hse06_ev": 1.17, "below_conduction_edge_in_hse06_ev": 3.92, "above_valence_edge_in_r2scan_ev": 0.66}, {"charges": "0/−1", "above_valence_edge_in_hse06_ev": 3.41, "below_conduction_edge_in_hse06_ev": 1.67, "above_valence_edge_in_r2scan_ev": 2.8}], "vertical_levels": [{"from_charge": "+2", "to_charge": "+1", "above_valence_edge_in_hse06_ev": 0.53, "below_conduction_edge_in_hse06_ev": 4.56}, {"from_charge": "+1", "to_charge": "0", "above_valence_edge_in_hse06_ev": 2.29, "below_conduction_edge_in_hse06_ev": 2.79}, {"from_charge": "0", "to_charge": "+1", "above_valence_edge_in_hse06_ev": 0.01, "below_conduction_edge_in_hse06_ev": 5.08}, {"from_charge": "0", "to_charge": "−1", "above_valence_edge_in_hse06_ev": 4.84, "below_conduction_edge_in_hse06_ev": 0.25}, {"from_charge": "−1", "to_charge": "0", "above_valence_edge_in_hse06_ev": 1.95, "below_conduction_edge_in_hse06_ev": 3.13}], "u_by_charge_in_hse06_ev": {"+1": 1.72, "0": 2.25}, "states_in_hse06": [{"charge": "+2", "unpaired_electrons": 0, "formation_energy_in_r2scan_ev": 4.76, "correction_included_in_hse06_ev": 1.68, "bonds_of_the_added_Mo": "O at 1.75, O at 1.75, O at 1.79, N at 1.81 Å", "other_minima": [{"uncorrected_energy_over_this_in_hse06_ev": -0.24, "unpaired_electrons": 2, "carriers": "some trapped elsewhere in the film"}], "unpaired_electrons_tried_in_either_method": [0, 2], "starts": {"HSE06": 2, "r²SCAN": 15}, "largest_force_ev_per_angstrom": 0.045, "relaxed_positions_of_atoms_that_moved_over_0.15_angstrom": {"O55": [4.33, 1.33, 7.4], "O62": [4.03, 4.24, 7.85], "Si72": [5.95, 0.9, 7.07], "Si100": [4.46, 5.83, 7.34]}}, {"charge": "+1", "unpaired_electrons": 1, "carriers": "on or beside the defect", "lowest_of_the_charges_tried_at_fermi_levels": "below 1.17 eV", "formation_energy_in_r2scan_ev": 3.82, "correction_included_in_hse06_ev": 0.49, "bonds_of_the_added_Mo": "O at 1.78, O at 1.81, O at 1.85, N at 1.89 Å", "atoms_with_most_spin": [{"atom": "Mo110", "spin": 0.76}], "unpaired_electrons_tried_in_either_method": [1, 3], "starts": {"HSE06": 1, "r²SCAN": 11}, "largest_force_ev_per_angstrom": 0.032, "relaxed_positions_of_atoms_that_moved_over_0.15_angstrom": {"N16": [6.36, 11.23, 5.93], "O21": [4.19, 5.8, 5.76], "O55": [4.28, 1.36, 7.18], "O62": [3.92, 4.27, 7.74], "Si72": [5.87, 0.91, 7.01], "Si100": [4.42, 5.79, 7.35], "Mo110": [3.84, 2.61, 8.47]}}, {"charge": "0", "unpaired_electrons": 2, "carriers": "on or beside the defect", "lowest_of_the_charges_tried_at_fermi_levels": "above 1.17 eV and below 3.41 eV", "formation_energy_in_r2scan_ev": 4.48, "bonds_of_the_added_Mo": "O at 1.85, O at 1.86, O at 1.91, N at 2.02 Å", "atoms_with_most_spin": [{"atom": "Mo110", "spin": 1.56}, {"atom": "O51", "spin": 0.1, "from_the_added_atom_angstrom": 1.9, "bonds": "Si at 1.62, Mo at 1.85 Å"}, {"atom": "O62", "spin": 0.1, "from_the_added_atom_angstrom": 1.9, "bonds": "Si at 1.61, Mo at 1.86 Å"}], "unpaired_electrons_tried_in_either_method": [0, 2], "starts": {"HSE06": 1, "r²SCAN": 11}, "largest_force_ev_per_angstrom": 0.021, "relaxed_positions_of_atoms_that_moved_over_0.15_angstrom": {"N16": [6.38, 11.2, 5.91], "O21": [4.19, 5.91, 5.75], "O27": [6.54, 2.34, 7.03], "O31": [3.61, 7.01, 8.11], "O36": [5.77, 3.87, 5.03], "O55": [4.25, 1.21, 7.09], "O62": [3.81, 4.37, 7.71], "Si72": [5.83, 0.86, 6.99], "Si100": [4.38, 5.83, 7.35], "Mo110": [3.9, 2.62, 8.33]}}, {"charge": "−1", "unpaired_electrons": 3, "carriers": "on or beside the defect", "lowest_of_the_charges_tried_at_fermi_levels": "above 3.41 eV", "formation_energy_in_r2scan_ev": 7.28, "correction_included_in_hse06_ev": 0.2, "bonds_of_the_added_Mo": "O at 1.95, O at 1.96, O at 2.01, N at 2.12, O at 2.63 Å", "atoms_with_most_spin": [{"atom": "Mo110", "spin": 2.38}, {"atom": "O62", "spin": 0.14, "from_the_added_atom_angstrom": 2.0, "bonds": "Si at 1.57, Mo at 1.96 Å"}, {"atom": "O51", "spin": 0.13, "from_the_added_atom_angstrom": 2.0, "bonds": "Si at 1.58, Mo at 1.95 Å"}], "other_minima": [{"uncorrected_energy_over_this_in_hse06_ev": 0.34, "unpaired_electrons": 1}], "unpaired_electrons_tried_in_either_method": [1, 3], "starts": {"HSE06": 2, "r²SCAN": 15}, "largest_force_ev_per_angstrom": 0.027, "relaxed_positions_of_atoms_that_moved_over_0.15_angstrom": {"N16": [6.5, 11.19, 5.86], "N17": [2.01, 2.71, 9.52], "O21": [4.22, 5.76, 5.8], "O27": [6.79, 2.3, 6.97], "O32": [10.67, 11.08, 7.43], "O40": [11.11, 3.79, 9.98], "O55": [4.39, 1.32, 6.68], "O62": [3.88, 4.25, 7.86], "O67": [6.12, 11.25, 8.24], "Si72": [5.91, 0.92, 6.88], "Si106": [1.34, 1.21, 9.45], "Mo110": [3.67, 2.34, 8.26]}}], "notes_on_the_results": {"warnings": ["HSE06 often shares a hole between two O in silica, as at five of our six sites of Al there, where spin resonance finds it on one."]}}